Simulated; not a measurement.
{"formula": "YIrH6", "space_group": "R-3m", "property": "band gap", "method": {"name": "HSE06, without phonons or spin–orbit coupling, but for the values that name the coupling", "program": "dft", "known_error": "In our tests on nine compounds of Pd, Pt or Ir without moments, none an oxide, fluoride or chloride, HSE06 missed the measured gap by 0.3 eV on average, either way."}, "notes": ["If this gap lies between the filled and the empty d levels of Ir, excitations within that shell can absorb light far below it.", "HSE06's band edges were sought on its k-mesh, at points where the ground state's bands lie at or near their edges, and where its own levels pointed to a narrower gap. So a place that symmetry doesn't fix is usually taken from those bands, and is only rough.", "The change that spin–orbit coupling makes to the gap is from HSE06 made self-consistent with it.", "Coordinates of k are in the reciprocal axes of the conventional cell."], "values": {"band_gap_eV": 2.86, "gap_type": "indirect", "valence_top_at": "Γ", "conduction_bottom_at": "near k = (0, 0.35, 0.49)", "least_direct_gap_eV": 3.79, "least_direct_gap_at": "Γ", "band_gap_with_spin_orbit_eV": 2.59, "least_direct_gap_with_spin_orbit_eV": 3.42}, "structure": {"cell": {"a": 4.45, "c": 11.692}, "sites": [["Y", "3a", 0, 0, 0], ["Ir", "3b", 0, 0, 0.5], ["H", "18h", 0.1563, 0.8437, 0.2452]], "relaxed_in": "r²SCAN", "starting_structure": "a calculated one, made by putting other elements into a structure from the Materials Project or the Crystallography Open Database and relaxing it with the learned potential PET-OMat"}, "ground_state": {"method": "r²SCAN", "program": "dft", "energy_above_hull_meV_per_atom": 0, "band_gap_eV": 2.36, "band_gap_with_spin_orbit_eV": 2.1, "magnetic_order": "none"}, "run_times": {"this_property": ["HSE06 single point with band energies, 2 runs (8 atoms): 6 s (4×4×4 k-mesh, bands at 1 k-point) and 7 s (5×5×5 k-mesh, bands at 5 k-points) on 16 vCPUs.", "HSE06+SOC single point with band energies (8 atoms, 4×4×4 k-mesh, bands at 1 k-point): 10 s on 16 vCPUs (AMD EPYC).", "Together these used 6.1 vCPU-minutes."]}}